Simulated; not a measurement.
{"formula": "Mo2N", "space_group": "I4_1/amd", "property": "relaxed structure and ground state", "method": {"name": "PBE+D3", "program": "dft", "in_general": "The crystal is relaxed with density functional theory in a plane-wave PAW code, using PBE+D3, with spin. That is PBE, a GGA functional, with the D3(BJ) correction for dispersion forces. DFT starts from a learned potential's guess (PET-MAD or PET-OMat) where that lies near the starting structure, and from the starting structure too where the guess goes far. A few collinear magnetic orders are tried wherever a moment survives, and the relaxation keeps the starting symmetry unless such an order lowers it. All this is at 0 K, for perfectly ordered crystals, without zero-point energy, spin–orbit coupling or a Hubbard U."}, "structure": {"origin_choice": 2, "cell": {"a": 4.224, "c": 7.935}, "sites": [["Mo", "8e", 0, 0.25, 0.1371], ["N", "4a", 0, 0.75, 0.125]], "relaxed_in": "PBE+D3", "starting_structure": "a measured one from the Crystallography Open Database", "before_relaxation": {"space_group": "I4_1/amd", "origin_choice": 2, "cell": {"a": 4.2, "c": 8}, "sites": [["Mo", "8e", 0, 0.25, 0.133], ["N", "4a", 0, 0.75, 0.125]]}}, "values": {"volume_Å3_per_atom": 11.8, "density_g_per_cm3": 9.66, "formation_energy_eV_per_atom": -0.337, "band_gap_eV": 0.0, "magnetic_order": "none"}, "measured": ["Measured at an unlisted temperature: a = 4.200 Å and c = 8.000 Å (Monatshefte für Chemie 101, 127, 1970; COD 1541975). The relaxed volume is 0.3% larger. In the measured cell, the relaxed fractional coordinates put every atom within 0.04 Å of its measured place."], "notes_on_the_results": {"notes": ["Relaxed Mo₂N: space group I4_1/amd, 6 atoms in the primitive cell, 11.80 Å³ per atom, 9.66 g/cm³", "Neighbours: Mo has 3 N (1 at 2.08 and 2 at 2.11 Å) and 12 Mo at 2.77 to 3.03 Å. N has 6 Mo (2 at 2.08 and 4 at 2.11 Å) [NMo₆ octahedron].", "Formation energy: −0.337 eV per atom, from bcc Mo (space group Im-3m) and N₂ molecules.", "Magnetism: no moments. No lower state came from starting with parallel or opposed spins.", "Band gap (PBE+D3): none, so it is a metal. The density of states at the Fermi level, averaged over about 0.1 eV, is 0.75 per eV per atom."]}, "run_times": {"this_calculation": ["PBE+D3 single point, 11 runs: from 3 s (6 atoms, 128 k-points, spin-polarised) to 7 s (12 atoms, 216 k-points, spin-polarised, light settings) on 4 vCPUs (AMD EPYC), summing to 50 s.", "PBE+D3 relaxation, 2 runs (6 atoms): 5 s (600 k-points, 6 steps) and 7 s (12×12×12 k-mesh, 5 steps) on 4 vCPUs (AMD EPYC).", "PBE+D3 single point with band energies (6 atoms, 600 k-points, bands at 301 k-points): 7 s on 4 vCPUs (AMD EPYC).", "s-dftd3, D3 dispersion energies at several volumes (6 atoms): 1 s on 4 vCPUs (AMD EPYC).", "Together these used 4.7 vCPU-minutes."]}}